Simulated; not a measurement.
{"material": "amorphous Sn₇₁Mg₂₉ oxide", "family": "amorphous oxide semiconductors", "design": {"base": "Sn", "second": "Mg", "second_percent": 29, "third": null, "third_percent": 0, "fourth": null, "fourth_percent": 0}, "nominal_atomic_percent": {"Mg": 10.7, "O": 63.1, "Sn": 26.2}, "method": "One cell of this glass, which learned potentials quenched from the melt and DFT then relaxed. One cell's values scatter about the glass's. Springs kept the hot anions from pairing. So fast a quench leaves more disorder than a real glass has, and the composition may really crystallise or unmix. VASP then calculated the cells in r²SCAN+rVV10 at one k-point, without spin. A cell counts as relaxed if no force is over 0.15 eV/Å. A learned potential proposes how the ions follow a strain or a field, and directions in which it slides are pinned. That can leave one cell's modulus a fifth too high. The moduli are Voigt's averages, an upper bound. Neighbours are counted within 1.32 times the cation's usual distance to its three nearest anions, and their means are over the cations. The mean bond length averages each kind of bond's median. The formation energy is from the elements' crystals and molecules, whose runs had their own cutoff and k-meshes, with no correction. The electrons' responses are plain r²SCAN's. The spectrum is of independent electrons on a finer mesh, with the empty bands raised by HSE06's shift. Tauc's line is fitted where α is 30,000 to 200,000 per cm, and no gap is given where it ends well below the cells' lowest transitions. The index is at 633 nm, from ε∞ in a finite field, with that spectrum's dispersion.", "check_against_measurements": {"summary": "Against measurements on dense films and bulk glasses of oxides and oxynitrides, this method's mean error, and its root-mean-square error in a change, were: density 1% low and 5% (45 cases); Young's modulus 18% low and 21% (29 cases); index 1% high and 3% (34 cases); dielectric constant κ 3% low and 37% (76 cases); Tauc gap 13% low and 23% (31 cases, and 1 with no value). Over amorphous materials of all sorts, they were 1% high and 2% for 50 bond lengths, and 1% high and 13% for 53 coordination numbers. No formation energy or thermal conductivity was compared.", "properties": {"density": {"bar": "met", "least_change_taken_as_resolved": "12%"}, "Young's modulus": {"bar": "missed, with an error in a change of 21% (23% among films), against a bar of 11% and 64% for predicting no change", "least_change_taken_as_resolved": "26%"}, "refractive index": {"bar": "missed, with an error in a change of 4.1% among films, against a bar of 3.5% and 19% for predicting no change", "least_change_taken_as_resolved": "7%"}, "dielectric constant κ": {"bar": "missed, with an error in a change of 37% (45% among films), against a bar of 15% and 90% for predicting no change", "least_change_taken_as_resolved": "57%"}, "mean bond length": {"bar": "missed, with an error in a change of 2.7% among films, against a bar of 2% and 22% for predicting no change", "least_change_taken_as_resolved": "4%"}, "mean coordination number": {"bar": "missed, with an error in a change of 13% (15% among films), against a bar of 10% and 69% for predicting no change", "least_change_taken_as_resolved": "17%"}}}, "atoms_in_the_cell": {"Mg": 10, "O": 62, "Sn": 26}, "density_g_per_cm3": 5.907, "youngs_modulus_gpa": 133.967, "mean_coordination": 5.639, "mean_bond_length_angstrom": 2.054, "formation_energy_ev_per_atom": -2.008, "bulk_modulus_gpa": 109.014, "shear_modulus_gpa": 51.717, "failures": [], "structure_from_the_learned_potential": {"cubic_cell_side_angstrom": 10.685, "positions_angstrom": {"Mg": [[1.154, 6.63, 7.456], [6.207, 2.367, 5.513], [9.493, 9.401, 0.639], [7.671, 8.772, 6.426], [1.279, 1.038, 9.975], [9.871, 8.392, 4.3], [5.71, 8.372, 8.195], [8.962, 2.537, 0.912], [5.075, 0.207, 0.87], [3.454, 8.099, 10.136]], "O": [[4.737, 5.599, 4.115], [9.91, 0.042, 3.916], [3.168, 1.303, 7.336], [5.933, 0.95, 9.924], [9.497, 9.665, 6.332], [4.341, 2.984, 5.082], [3.36, 9.416, 5.575], [1.358, 8.616, 6.911], [7.954, 1.816, 4.408], [5.416, 6.827, 1.271], [5.738, 8.0, 6.186], [7.561, 5.753, 2.526], [3.171, 1.843, 10.008], [4.753, 6.582, 9.15], [6.166, 7.754, 3.726], [3.609, 9.6, 0.758], [4.06, 9.241, 8.662], [9.761, 4.561, 4.657], [2.845, 6.48, 6.378], [10.341, 7.672, 10.641], [7.774, 8.186, 0.143], [0.608, 2.438, 8.716], [1.006, 8.579, 3.564], [1.317, 10.231, 8.806], [0.96, 2.101, 0.866], [0.203, 6.91, 5.429], [4.323, 4.528, 1.494], [8.214, 7.042, 5.443], [4.3, 1.747, 1.876], [6.354, 9.926, 2.068], [8.44, 2.428, 9.765], [7.285, 5.259, 10.223], [8.88, 1.822, 7.312], [8.991, 0.671, 1.518], [3.065, 3.981, 7.565], [0.167, 4.647, 7.319], [2.303, 3.185, 2.918], [7.264, 9.936, 4.865], [9.279, 10.264, 9.407], [10.044, 2.876, 2.789], [8.21, 4.701, 7.6], [5.072, 0.606, 4.447], [7.334, 3.209, 1.82], [6.203, 2.013, 7.458], [2.453, 7.207, 1.13], [2.27, 5.921, 3.76], [7.276, 7.098, 8.264], [2.112, 0.428, 3.202], [0.668, 10.093, 1.15], [3.636, 8.259, 3.406], [6.958, 9.87, 7.841], [1.77, 3.853, 5.312], [2.182, 4.496, 10.61], [8.773, 8.76, 2.648], [1.978, 6.665, 9.241], [9.94, 5.09, 9.957], [5.39, 5.243, 6.662], [9.914, 7.267, 8.004], [0.11, 5.389, 1.984], [7.025, 4.29, 4.941], [0.716, 1.352, 5.846], [5.037, 3.928, 9.354]], "Sn": [[2.786, 9.98, 7.417], [7.071, 7.87, 1.973], [7.615, 0.811, 8.7], [3.813, 6.376, 2.474], [0.843, 6.085, 0.299], [0.27, 0.993, 2.41], [2.239, 9.239, 2.113], [8.719, 6.796, 9.707], [3.577, 1.712, 3.748], [10.412, 9.27, 8.079], [2.91, 2.94, 1.0], [6.293, 4.858, 1.216], [3.363, 5.175, 9.138], [6.362, 6.254, 5.105], [0.818, 4.445, 3.557], [2.108, 7.76, 4.997], [3.583, 4.785, 5.596], [9.479, 0.925, 5.669], [4.667, 1.967, 8.691], [9.604, 3.536, 8.589], [6.339, 5.302, 8.417], [5.242, 9.308, 4.672], [8.282, 3.803, 3.518], [1.55, 2.724, 6.99], [7.913, 10.67, 3.12], [9.469, 5.754, 6.282]]}}, "structure_relaxed_by_dft": {"cubic_cell_side_angstrom": 10.67, "positions_angstrom": {"Mg": [[1.158, 6.617, 7.436], [6.208, 2.362, 5.507], [9.478, 9.396, 0.633], [7.666, 8.754, 6.426], [1.266, 1.012, 9.975], [9.848, 8.348, 4.288], [5.692, 8.356, 8.183], [8.943, 2.536, 0.915], [5.066, 0.205, 0.87], [3.414, 8.112, 10.104]], "O": [[4.732, 5.591, 4.104], [9.894, 0.043, 3.91], [3.157, 1.308, 7.321], [5.921, 0.95, 9.917], [9.484, 9.648, 6.335], [4.351, 2.978, 5.074], [3.371, 9.405, 5.566], [1.356, 8.605, 6.885], [7.941, 1.818, 4.399], [5.412, 6.816, 1.265], [5.739, 7.99, 6.176], [7.563, 5.741, 2.518], [3.155, 1.844, 9.992], [4.753, 6.588, 9.143], [6.161, 7.739, 3.715], [3.593, 9.599, 0.748], [4.057, 9.249, 8.644], [9.753, 4.53, 4.669], [2.851, 6.47, 6.365], [10.335, 7.679, 10.6], [7.772, 8.172, 0.14], [0.6, 2.413, 8.711], [0.996, 8.566, 3.559], [1.332, 10.186, 8.815], [0.955, 2.098, 0.867], [0.217, 6.874, 5.415], [4.309, 4.522, 1.49], [8.219, 7.034, 5.421], [4.287, 1.743, 1.873], [6.339, 9.904, 2.066], [8.419, 2.427, 9.756], [7.28, 5.252, 10.213], [8.855, 1.825, 7.296], [8.975, 0.666, 1.512], [3.067, 3.979, 7.564], [0.182, 4.633, 7.32], [2.292, 3.186, 2.914], [7.262, 9.923, 4.864], [9.271, 10.263, 9.394], [10.029, 2.879, 2.778], [8.202, 4.692, 7.598], [5.073, 0.604, 4.426], [7.307, 3.198, 1.822], [6.19, 2.01, 7.45], [2.441, 7.207, 1.125], [2.263, 5.926, 3.746], [7.268, 7.089, 8.242], [2.105, 0.426, 3.212], [0.662, 10.082, 1.147], [3.639, 8.255, 3.394], [6.947, 9.852, 7.839], [1.776, 3.844, 5.307], [2.177, 4.503, 10.598], [8.762, 8.745, 2.638], [1.974, 6.67, 9.223], [9.929, 5.083, 9.947], [5.388, 5.237, 6.653], [9.898, 7.245, 7.98], [0.104, 5.403, 1.991], [7.021, 4.289, 4.937], [0.712, 1.339, 5.865], [5.035, 3.922, 9.351]], "Sn": [[2.778, 9.977, 7.395], [7.065, 7.851, 1.964], [7.599, 0.813, 8.692], [3.807, 6.373, 2.464], [0.835, 6.084, 0.296], [0.267, 0.993, 2.412], [2.232, 9.229, 2.111], [8.707, 6.783, 9.685], [3.57, 1.714, 3.746], [10.402, 9.246, 8.08], [2.894, 2.938, 0.996], [6.28, 4.847, 1.212], [3.36, 5.18, 9.129], [6.359, 6.247, 5.094], [0.816, 4.453, 3.562], [2.106, 7.755, 4.99], [3.59, 4.773, 5.592], [9.463, 0.913, 5.665], [4.653, 1.965, 8.683], [9.591, 3.522, 8.581], [6.331, 5.292, 8.406], [5.24, 9.295, 4.656], [8.273, 3.787, 3.515], [1.544, 2.731, 6.99], [7.901, 10.656, 3.112], [9.461, 5.738, 6.278]]}}, "run_times": ["melt and quench on the learned potential PET-MAD-S 1.6 (with VASP's single points, to correct its pressure), 6 runs (98 to 100 atoms): 2,742 to 6,235 s each on 16 vCPUs (AMD EPYC, Intel Xeon).", "r²SCAN+rVV10 relaxation in VASP, 6 runs (98 to 100 atoms): 317 to 693 s each on 16 vCPUs (AMD EPYC, Intel Xeon).", "r²SCAN response to a field in VASP, 4 runs (98 to 100 atoms): 1,545 to 2,391 s each on 16 vCPUs (AMD EPYC).", "r²SCAN+rVV10 force constants in VASP, 4 runs (98 to 100 atoms): 577 to 2,865 s each on 16 vCPUs (AMD EPYC, Intel Xeon).", "r²SCAN+rVV10 elastic constants in VASP, 6 runs (98 to 100 atoms): 1,060 to 1,720 s each on 16 vCPUs (AMD EPYC, Intel Xeon).", "HSE06 levels in VASP, 4 runs (98 to 100 atoms): 258 to 721 s each on 16 vCPUs (AMD EPYC).", "r²SCAN optical spectrum in VASP, 4 runs (98 to 100 atoms): 1,474 to 3,554 s each on 16 vCPUs (AMD EPYC)."]}